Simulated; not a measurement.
{"formula": "Sm2Ti2O5S2", "space_group": "I4/mmm", "property": "the gap and the moments in HISS, a hybrid with two range separations", "method": {"name": "a middle-range hybrid, starting from the crystal as relaxed in r²SCAN", "program": "dft", "run_in": "HISS", "in_general": "HISS has exact exchange only at middle range (Lucero et al., 2012). Spin–orbit coupling and zero-point motion are left out. Allowing for those, in our tests it usually beat HSE06 in main-group semiconductors above 1.5 eV (tetrahedral ones mostly within 0.3), copper and silver halides, and wide-gap ionic crystals, though there it stays too narrow. Narrower gaps were too wide, and transition-metal oxides' by up to 3 eV. The DFT code gives the levels and the moments, and our own scripts find the band edges among them.", "caveats": ["The 4f electrons of Sm are held in the core, so these bands lack their levels, some of which may really lie inside a gap.", "The authors of HISS fitted its three parameters partly to the band gaps of a small set of solids, and this crystal may have been among them.", "Our PAW files hold the 4f electrons of Sm in the core, as those of a trivalent ion, so its 4f moments and levels are left out unless a method treats that shell by name."]}, "notes": ["The DFT code calculated the crystal as relaxed in r²SCAN, with no atom moved, in HISS, which has exact exchange only at middle range, on PBE: at most 36%, where two electrons are 0.8 Å apart, and none where they meet or are far apart.", "The 4f electrons of Sm are held in the core, so these bands lack their levels, some of which may really lie inside a gap."], "values": {"band_gap_by_HISS_in_eV": 2.49, "excess_of_the_least_direct_gap_over_the_band_gap_by_HISS_in_eV": 0}, "structure": {"cell": {"a": 3.816, "c": 23.136}, "sites": [["Sm", "4e", 0, 0, 0.3344], ["Ti", "4e", 0, 0, 0.0776], ["O", "2a", 0, 0, 0], ["O", "8g", 0, 0.5, 0.0972], ["S", "4e", 0, 0, 0.2038]], "relaxed_in": "r²SCAN", "starting_structure": "a measured one from the Crystallography Open Database"}, "notes_on_the_results": {"notes": ["Band gap (HISS): 2.49 eV, direct, at Γ. The valence bands are as high at the zone-boundary point k = (0, 0, 1), to within 0.01 eV. r²SCAN's own gap is 1.15 eV, and direct. Here k is in the reciprocal axes of the conventional cell."]}, "run_times": {"this_calculation": ["HISS single point with band energies (11 atoms, 147 k-points, bands at 1 k-point): 69 s on 16 vCPUs (AMD EPYC)."]}}